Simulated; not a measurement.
{"material": "amorphous Ta₂O₅", "defect": "Ge in place of Ta", "method": "These results are calculated by density functional theory, in the hybrid HSE06 unless a key names another functional. The film is modelled by 6 periodic cells, with no surface, which were chosen from 8 for a low energy and a wide gap. First the learned potential PET-MAD-S 1.6 quenched them from the melt at about 70 K/ps, with springs to keep hot anions from pairing. r²SCAN then aged each by keeping whichever of over 100 local disturbances lowered it, and r²SCAN+rVV10 relaxed it to zero stress. Plain r²SCAN then relaxed its atoms once more. Each site is a random Ta atom of a cell. The film only relaxes about the defect, and isn't melted or annealed with it, so an impurity that was there during growth may be bonded otherwise. Our plane-wave PAW DFT code relaxed each charge at fixed volume and spin, first in r²SCAN (500 eV) from distorted starts and from the neighbouring charges' structures, and then in HSE06 (450 eV) from the best of those, at Γ. Spin–orbit coupling and zero-point motion are left out. Charged cells have Kumagai and Oba's correction, and vertical levels that of Gake et al., both in our own code, with the film's dielectric constants from perturbation theory in r²SCAN, at Γ in one to three of its cells.", "known_error": "In our tests, mostly on vacancies, H and main-group guests in oxides and nitrides, a site's thermodynamic level in HSE06 moved by 0.05 eV in VASP at the same structures (root mean square), by 0.2 in a cell four times as large, and by 0.2 with 60% more starts, which moved a mean of six sites by 0.1. Most hardly moved, and a few by 1 eV or more. Those starts moved HSE06's vertical levels by 0.4 eV, and formation energies in both HSE06 and r²SCAN by 0.2, apart from two sites in Si₃N₄. Where we compared them, HSE06's gaps of such cells lay from about 1.5 eV under measured ones (SiO₂ and AlN) to about 1 over (Nb₂O₅), so whether a level near an edge is in a real film's gap isn't settled.", "check_against_measurements": "In HSE06, eleven vertical levels in amorphous oxides were 0.9 eV from measured absorption, photoemission and detrapping energies (root mean square), which misses our bar of 0.6, though an absorption also has the attraction that these leave out. The error in a change was 1.2 eV, against 2.1 for predicting none. HSE06's thermodynamic levels in two silicate glasses failed against redox potentials in melts: under 80% of pairs were in order, and changes were worse than predicting none. A melt compensates each charge and these cells don't, and the errors follow the defect's charge, by about 1 eV for each unit.", "definitions": "A level is the Fermi level at which two relaxed charges are equal in energy, whatever barrier lies between them. A vertical level keeps the atoms of its first charge, and has no attraction between electron and hole. Each method's edges are its own highest filled and lowest empty levels of the same cell with nothing added. They can be tail states, and they and the film's own traps can lie on the miscoordinated atoms that a fast quench leaves. U is the level at which a charge gains an electron less that at which it loses one. It is given only at sites where every carrier is on or beside the defect, and the spin on the Ge changes in both steps with no bond between anions made or broken, so its mean needn't be the difference of the mean levels. A carrier counts as spread if under about half of it lies in a sphere of 15 atoms' volume. So small a cell can't hold a shallow, hydrogen-like state. A state with no unpaired electron is spin-restricted. Each method has its own state of each charge, which is the lowest that it found, except that one with a spread carrier has to be 0.7 eV lower to count, and one with a carrier trapped elsewhere 0.5 eV. Charges that weren't tried can be lower, as the film itself can trap further carriers. A bond is any contact within 0.45 Å of the covalent radii's sum that no third atom bridges at over 80°. Formation energies have the Fermi level at the method's own valence edge, and exchange atoms with Ge and bcc Ta. They leave out what the glass itself gained, where undoing the defect shows a gain. If the Ge held all the change, its formal valence would be the charge plus 5. An atom's spin or share is that in its Voronoi cell.", "charges_tried": ["0", "−1", "−2", "−3"], "site": "6 of 6", "place_angstrom": [5.14, 0.19, 4.53], "bonds_of_the_Ta_that_was_there_in_r2scan": "O at 1.87, O at 1.90, O at 1.98, O at 2.02, O at 2.04, O at 2.14 Å", "the_host_cells_atoms_by_number_of_bonds_in_r2scan": {"O": {"2": 54, "3": 21}, "Ta": {"4": 1, "5": 9, "6": 18, "7": 2}}, "structure_before_relaxing_made_from_the_r2scan_host": {"lattice_angstrom": [[11.771, -0.259, -0.158], [-0.258, 11.714, 0.072], [-0.147, 0.063, 10.835]], "positions_angstrom": {"O1": [6.88, 5.65, 2.78], "O2": [3.8, 0.93, 8.19], "O3": [10.75, 1.14, 3.87], "O4": [6.19, 8.53, 7.12], "O5": [8.62, 11.17, 3.33], "O6": [0.07, 5.25, 7.31], "O7": [11.25, 5.93, 4.68], "O8": [5.7, 2.17, 9.89], "O9": [7.59, 6.25, 7.73], "O10": [4.79, 5.9, 7.98], "O11": [0.36, 3.97, 9.86], "O12": [8.88, 4.71, 0.42], "O13": [8.34, 9.63, 6.53], "O14": [4.68, 4.22, 3.54], "O15": [10.03, 8.7, 3.91], "O16": [6.92, 3.32, 1.42], "O17": [3.72, 3.0, 0.75], "O18": [0.02, 7.33, 10.18], "O19": [7.99, 8.76, 2.0], "O20": [2.47, 4.02, 6.28], "O21": [2.38, 10.32, 9.46], "O22": [5.54, 10.63, 3.24], "O23": [1.29, 1.76, 7.26], "O24": [2.24, 11.01, 6.67], "O25": [1.93, 5.25, 3.95], "O26": [4.18, 1.75, 5.39], "O27": [5.2, 10.63, 8.81], "O28": [0.22, 9.36, 5.98], "O29": [8.71, 3.28, 3.51], "O30": [5.91, 9.42, 0.52], "O31": [2.63, 3.12, 8.89], "O32": [11.24, 0.87, 9.79], "O33": [4.19, 6.58, 5.5], "O34": [7.0, 7.18, 4.82], "O35": [10.67, 11.43, 1.7], "O36": [6.95, 1.12, 4.34], "O37": [3.32, 9.97, 1.47], "O38": [2.08, 2.46, 3.25], "O39": [4.24, 0.28, 0.14], "O40": [1.94, 1.11, 10.06], "O41": [7.75, 3.27, 7.35], "O42": [1.88, 0.48, 1.67], "O43": [-0.07, 3.37, 5.35], "O44": [5.27, 11.01, 6.23], "O45": [9.28, 1.61, 5.73], "O46": [8.77, 1.92, 9.84], "O47": [9.37, 9.86, 0.3], "O48": [9.12, 7.62, 10.1], "O49": [10.74, 8.2, 1.55], "O50": [4.25, 6.86, 3.08], "O51": [7.81, 0.35, 7.66], "O52": [9.7, 5.87, 2.59], "O53": [6.9, 6.97, 10.6], "O54": [10.74, 9.3, 8.57], "O55": [1.86, 6.74, 6.01], "O56": [1.03, 7.52, 3.08], "O57": [8.87, 1.57, 1.63], "O58": [0.51, 10.06, 0.28], "O59": [6.21, 4.84, 5.71], "O60": [0.43, 10.75, 3.52], "O61": [9.99, 5.4, 8.98], "O62": [2.64, 8.86, 4.65], "O63": [4.86, 3.24, 7.58], "O64": [4.79, 1.31, 2.74], "O65": [1.16, 0.84, 4.98], "O66": [9.68, 7.58, 6.49], "O67": [11.65, 2.16, 1.5], "O68": [6.76, 0.35, 0.83], "O69": [10.55, 11.29, 6.5], "O70": [6.91, 4.48, 9.39], "O71": [3.49, 8.67, 7.61], "O72": [2.02, 6.32, 8.67], "O73": [3.15, 11.3, 4.21], "O74": [10.78, 2.15, 7.67], "O75": [7.52, 9.66, 9.23], "Ta76": [7.51, 8.73, 10.9], "Ta77": [8.28, 4.61, 2.24], "Ta78": [7.33, 2.0, 0.21], "Ta79": [5.55, 5.86, 4.2], "Ta80": [9.51, 9.79, 2.37], "Ta81": [8.82, 1.89, 7.7], "Ta82": [6.67, 10.31, 7.66], "Ta83": [0.74, 2.27, 9.05], "Ta84": [7.74, 7.66, 6.42], "Ta85": [3.79, 2.84, 2.63], "Ta86": [1.61, 10.39, 4.97], "Ta87": [8.26, 5.8, 9.72], "Ta88": [2.67, 7.04, 4.08], "Ta89": [10.46, 1.18, 0.57], "Ta90": [0.7, 1.01, 3.05], "Ta91": [11.39, 1.3, 5.82], "Ta92": [3.27, 2.45, 6.86], "Ta93": [0.82, 4.99, 5.5], "Ta94": [3.26, 6.86, 7.36], "Ta95": [0.15, 5.69, 9.08], "Ta96": [8.71, 1.35, 3.82], "Ta97": [3.45, 10.6, 8.03], "Ta98": [10.39, 9.36, 6.75], "Ta99": [3.81, 2.0, 9.96], "Ta100": [5.1, 10.8, 1.44], "Ta101": [10.8, 8.6, 10.43], "Ta102": [10.94, 7.14, 3.25], "Ta103": [6.14, 4.61, 7.6], "Ta104": [2.13, 10.98, 0.42], "Ge105": [5.14, 0.19, 4.53]}}, "gap_in_hse06_ev": 4.88, "gap_in_r2scan_ev": 3.79, "levels": [{"charges": "0/−1", "above_valence_edge_in_hse06_ev": 1.83, "below_conduction_edge_in_hse06_ev": 3.05, "above_valence_edge_in_r2scan_ev": 1.02, "notes_on_hse06": ["Here the spin changes on the atoms beside the Ge, and hardly on the Ge itself."]}, {"charges": "−1/−2", "above_valence_edge_in_hse06_ev": 3.91, "below_conduction_edge_in_hse06_ev": 0.97, "above_valence_edge_in_r2scan_ev": 3.07}, {"charges": "−2/−3", "above_valence_edge_in_hse06_ev": 2.88, "below_conduction_edge_in_hse06_ev": 1.99, "above_valence_edge_in_r2scan_ev": 2.1}, {"charges": "−1/−3", "above_valence_edge_in_hse06_ev": 3.4, "below_conduction_edge_in_hse06_ev": 1.48, "above_valence_edge_in_r2scan_ev": 2.59}], "vertical_levels": [{"from_charge": "0", "to_charge": "−1", "above_valence_edge_in_hse06_ev": 3.75, "below_conduction_edge_in_hse06_ev": 1.13}, {"from_charge": "−2", "to_charge": "−1", "above_valence_edge_in_hse06_ev": 1.02, "below_conduction_edge_in_hse06_ev": 3.85}, {"from_charge": "−2", "to_charge": "−3", "above_valence_edge_in_hse06_ev": 4.47, "below_conduction_edge_in_hse06_ev": 0.41}, {"from_charge": "−3", "to_charge": "−2", "above_valence_edge_in_hse06_ev": 1.48, "below_conduction_edge_in_hse06_ev": 3.4}], "u_by_charge_in_hse06_ev": {"−2": -1.02}, "states_in_hse06": [{"charge": "0", "unpaired_electrons": 1, "carriers": "on or beside the defect", "lowest_of_the_charges_tried_at_fermi_levels": "below 1.83 eV", "formation_energy_in_r2scan_ev": 6.25, "bonds_of_the_added_Ge": "O at 1.72, O at 1.73, O at 1.75, O at 1.76 Å", "atoms_with_most_spin": [{"atom": "O73", "spin": 0.92, "from_the_added_atom_angstrom": 1.8, "bonds": "Ge at 1.76 Å"}], "other_minima": [{"uncorrected_energy_over_this_in_hse06_ev": 0.97, "unpaired_electrons": 1}], "unpaired_electrons_tried_in_either_method": [1], "starts": {"HSE06": 3, "r²SCAN": 14}, "largest_force_ev_per_angstrom": 0.035, "relaxed_positions_of_atoms_that_moved_over_0.15_angstrom": {"O1": [7.03, 5.74, 3.06], "O2": [3.89, 0.97, 7.45], "O3": [10.75, 1.32, 3.79], "O4": [6.27, 8.35, 7.53], "O5": [8.78, 11.1, 3.34], "O6": [-0.15, 5.61, 7.22], "O7": [11.29, 5.75, 4.47], "O8": [5.18, 2.93, 10.21], "O9": [7.68, 6.19, 8.07], "O11": [0.39, 3.93, 9.59], "O12": [8.66, 4.21, 0.4], "O13": [8.19, 9.66, 6.63], "O14": [4.76, 4.65, 3.84], "O15": [10.09, 8.33, 3.8], "O16": [6.76, 3.32, 1.62], "O17": [3.27, 3.67, 1.28], "O18": [0.04, 7.4, 10.0], "O19": [8.25, 8.68, 2.12], "O20": [2.32, 4.43, 6.77], "O21": [2.4, 10.98, 9.22], "O22": [5.55, 11.32, 2.29], "O24": [2.07, 10.73, 6.54], "O25": [2.19, 5.14, 4.1], "O26": [3.28, 2.64, 5.09], "O27": [5.12, 10.72, 9.2], "O28": [-0.06, 9.0, 6.03], "O30": [6.15, 9.33, 0.61], "O32": [11.11, 0.81, 9.65], "O33": [4.16, 6.81, 5.54], "O34": [6.77, 7.81, 4.76], "O35": [10.65, 11.55, 1.53], "O36": [6.95, 1.16, 4.16], "O37": [3.59, 10.05, 0.71], "O38": [1.62, 2.58, 3.04], "O39": [4.11, 0.75, 0.26], "O40": [1.71, 1.44, 10.47], "O41": [7.71, 3.26, 7.18], "O42": [1.93, 0.07, 1.95], "O43": [0.11, 3.36, 5.45], "O44": [5.19, 10.57, 6.7], "O45": [9.3, 1.41, 5.67], "O46": [8.75, 2.09, 9.67], "O47": [9.5, 9.78, 0.37], "O49": [11.01, 8.18, 1.47], "O50": [4.21, 7.24, 3.12], "O52": [9.73, 5.72, 2.21], "O53": [7.13, 6.74, 11.01], "O54": [10.52, 9.36, 8.55], "O55": [1.81, 6.92, 5.95], "O56": [1.12, 7.19, 2.93], "O58": [0.63, 10.08, 0.03], "O59": [6.6, 5.68, 5.94], "O60": [-0.22, 10.63, 3.55], "O61": [10.07, 5.26, 9.28], "O62": [2.19, 9.13, 4.36], "O63": [4.99, 3.41, 7.14], "O64": [4.49, 2.01, 2.88], "O65": [1.12, 0.68, 4.77], "O66": [9.42, 7.53, 6.49], "O67": [11.46, 2.24, 1.2], "O68": [6.76, 0.8, -0.05], "O69": [10.82, 11.08, 6.19], "O70": [6.97, 4.29, 9.38], "O71": [3.41, 8.65, 7.75], "O73": [4.04, 11.67, 4.75], "O74": [10.73, 2.03, 7.54], "O75": [7.55, 9.62, 9.45], "Ta76": [7.67, 8.58, 11.12], "Ta77": [8.19, 4.51, 2.32], "Ta78": [7.16, 2.66, -0.07], "Ta79": [5.56, 6.36, 4.18], "Ta80": [9.83, 9.78, 2.4], "Ta82": [6.63, 10.25, 7.95], "Ta84": [7.51, 7.53, 6.46], "Ta85": [3.33, 3.46, 3.31], "Ta86": [0.91, 10.31, 5.14], "Ta87": [8.36, 5.74, 9.84], "Ta88": [2.58, 7.27, 4.11], "Ta89": [10.25, 1.25, 0.37], "Ta90": [0.6, 1.02, 2.83], "Ta92": [3.25, 2.67, 6.93], "Ta96": [8.75, 1.27, 3.62], "Ta97": [3.55, 10.78, 7.71], "Ta98": [10.1, 9.31, 6.78], "Ta99": [3.43, 2.59, 10.68], "Ta100": [5.31, 10.99, 0.44], "Ta102": [10.95, 6.88, 3.02], "Ta104": [2.18, 11.13, 0.23], "Ge105": [5.4, 0.67, 3.51]}}, {"charge": "−1", "unpaired_electrons": 0, "lowest_of_the_charges_tried_at_fermi_levels": "above 1.83 eV and below 3.40 eV", "formation_energy_in_r2scan_ev": 7.27, "correction_included_in_hse06_ev": 0.22, "bonds_of_the_added_Ge": "O at 1.72, O at 1.74, O at 1.75, O at 1.83 Å", "other_minima": [{"uncorrected_energy_over_this_in_hse06_ev": 0.33, "unpaired_electrons": 0}], "unpaired_electrons_tried_in_either_method": [0], "starts": {"HSE06": 2, "r²SCAN": 13}, "largest_force_ev_per_angstrom": 0.045, "relaxed_positions_of_atoms_that_moved_over_0.15_angstrom": {"O1": [7.09, 5.68, 3.08], "O2": [3.92, 0.93, 7.46], "O3": [10.68, 1.27, 3.84], "O4": [6.33, 8.29, 7.54], "O5": [8.84, 11.02, 3.41], "O6": [-0.12, 5.64, 7.29], "O7": [11.36, 5.79, 4.52], "O8": [5.19, 2.89, 10.17], "O9": [7.78, 6.17, 8.08], "O11": [0.44, 3.93, 9.66], "O12": [8.7, 4.15, 0.44], "O13": [8.26, 9.56, 6.7], "O14": [4.82, 4.55, 3.92], "O15": [10.26, 8.35, 3.81], "O16": [6.74, 3.33, 1.62], "O17": [3.33, 3.61, 1.32], "O19": [8.39, 8.68, 2.14], "O20": [2.32, 4.39, 6.81], "O21": [2.41, 11.01, 9.24], "O22": [5.39, 11.15, 2.34], "O24": [2.23, 10.63, 6.56], "O25": [2.22, 5.04, 4.17], "O26": [3.3, 2.58, 5.15], "O27": [5.15, 10.64, 9.25], "O28": [0.17, 9.5, 5.85], "O29": [8.62, 3.15, 3.6], "O30": [6.23, 9.3, 0.67], "O31": [2.74, 3.01, 8.98], "O32": [11.08, 0.85, 9.7], "O33": [4.23, 6.74, 5.57], "O34": [6.86, 7.74, 4.79], "O35": [10.63, 11.56, 1.55], "O36": [6.76, 0.85, 4.16], "O37": [3.57, 10.0, 0.7], "O38": [1.63, 2.59, 3.09], "O39": [4.12, 0.72, 0.29], "O40": [1.71, 1.43, 10.47], "O42": [1.91, 0.18, 1.92], "O43": [0.02, 3.38, 5.52], "O44": [5.27, 10.59, 6.76], "O45": [9.17, 1.46, 5.68], "O46": [8.71, 2.06, 9.73], "O47": [9.61, 9.74, 0.36], "O48": [9.25, 7.53, 10.1], "O49": [11.07, 8.14, 1.46], "O50": [4.3, 7.06, 3.12], "O51": [7.79, 0.26, 7.78], "O52": [9.79, 5.63, 2.29], "O53": [7.23, 6.72, 11.08], "O54": [10.81, 9.19, 8.45], "O55": [1.87, 6.9, 5.96], "O56": [1.19, 7.04, 2.87], "O57": [8.71, 1.41, 1.7], "O58": [0.64, 10.08, 0.07], "O59": [6.67, 5.62, 5.98], "O60": [0.0, 10.67, 3.48], "O61": [10.13, 5.23, 9.35], "O62": [2.4, 8.94, 4.22], "O63": [4.99, 3.42, 7.18], "O64": [4.51, 1.93, 2.95], "O65": [1.06, 0.74, 4.84], "O67": [11.4, 2.26, 1.29], "O68": [6.73, 0.76, 0.05], "O70": [6.98, 4.31, 9.45], "O71": [3.49, 8.63, 7.8], "O73": [3.4, 11.39, 4.34], "O75": [7.61, 9.61, 9.5], "Ta76": [7.76, 8.58, 11.17], "Ta77": [8.24, 4.44, 2.35], "Ta78": [7.14, 2.62, -0.04], "Ta79": [5.65, 6.26, 4.24], "Ta80": [10.0, 9.77, 2.43], "Ta82": [6.74, 10.16, 7.93], "Ta84": [7.66, 7.54, 6.48], "Ta85": [3.38, 3.37, 3.37], "Ta86": [1.64, 10.56, 4.82], "Ta87": [8.41, 5.71, 9.88], "Ta89": [10.19, 1.27, 0.43], "Ta90": [0.54, 1.07, 2.86], "Ta92": [3.27, 2.65, 6.99], "Ta93": [0.87, 5.01, 5.69], "Ta96": [8.58, 1.12, 3.72], "Ta97": [3.66, 10.74, 7.81], "Ta99": [3.44, 2.55, 10.7], "Ta100": [5.31, 10.92, 0.47], "Ta101": [10.91, 8.63, 10.33], "Ta102": [11.05, 6.86, 3.0], "Ta103": [6.26, 4.73, 7.64], "Ta104": [2.18, 11.13, 0.26], "Ge105": [5.08, 0.41, 3.58]}}, {"charge": "−2", "unpaired_electrons": 1, "carriers": "on or beside the defect", "formation_energy_in_r2scan_ev": 10.34, "correction_included_in_hse06_ev": 0.5, "bonds_of_the_added_Ge": "O at 1.75, O at 1.76, O at 1.80 Å", "atoms_with_most_spin": [{"atom": "Ge105", "spin": 0.6}, {"atom": "O64", "spin": 0.1, "from_the_added_atom_angstrom": 1.8, "bonds": "Ge at 1.76, Ta at 1.89 Å"}], "unpaired_electrons_tried_in_either_method": [1], "starts": {"HSE06": 1, "r²SCAN": 15}, "largest_force_ev_per_angstrom": 0.024, "relaxed_positions_of_atoms_that_moved_over_0.15_angstrom": {"O1": [7.13, 5.64, 3.14], "O2": [3.81, 0.96, 7.66], "O3": [10.86, 1.24, 3.85], "O4": [6.27, 8.27, 7.6], "O5": [8.84, 11.05, 3.4], "O6": [-0.18, 5.68, 7.26], "O7": [11.28, 5.72, 4.47], "O8": [5.28, 2.87, 10.47], "O9": [7.72, 6.15, 8.11], "O11": [0.6, 4.0, 9.52], "O12": [8.68, 4.16, 0.4], "O13": [8.15, 9.55, 6.69], "O14": [4.8, 4.47, 3.96], "O15": [10.12, 8.3, 3.82], "O16": [6.87, 3.25, 1.75], "O17": [3.24, 3.5, 1.42], "O19": [8.32, 8.7, 2.11], "O20": [2.29, 4.46, 6.83], "O21": [2.25, 10.76, 9.12], "O22": [5.4, 11.17, 2.42], "O23": [1.15, 1.93, 7.47], "O24": [2.46, 10.64, 6.38], "O25": [2.17, 5.0, 4.15], "O26": [3.21, 2.56, 5.28], "O27": [5.11, 10.62, 9.26], "O28": [0.0, 9.43, 5.99], "O29": [8.99, 3.26, 3.5], "O30": [6.12, 9.26, 0.64], "O31": [3.14, 3.38, 9.06], "O32": [10.96, 0.29, 9.43], "O34": [6.78, 7.71, 4.81], "O35": [10.72, 11.67, 1.69], "O36": [7.06, 1.16, 3.99], "O37": [3.48, 10.05, 0.77], "O38": [1.56, 2.47, 3.25], "O39": [4.11, 0.68, 0.12], "O40": [1.81, 1.45, 10.02], "O41": [7.62, 3.23, 7.19], "O42": [1.66, 0.55, 1.4], "O43": [-0.01, 3.38, 5.59], "O44": [5.23, 10.59, 6.73], "O45": [9.22, 1.52, 5.61], "O46": [8.6, 1.84, 9.63], "O47": [9.56, 9.93, 0.41], "O49": [10.99, 8.18, 1.49], "O51": [7.63, 0.24, 7.63], "O52": [9.79, 5.72, 2.15], "O53": [7.15, 6.74, 11.03], "O55": [1.83, 6.88, 5.92], "O56": [1.14, 7.11, 2.92], "O57": [8.8, 1.46, 1.53], "O58": [0.63, 10.03, 0.15], "O59": [6.64, 5.59, 6.01], "O60": [-0.1, 10.48, 3.51], "O61": [10.1, 5.28, 9.35], "O62": [2.54, 8.87, 4.31], "O63": [4.98, 3.38, 7.15], "O64": [4.49, 1.85, 3.07], "O65": [0.88, 0.49, 5.24], "O66": [9.47, 7.56, 6.46], "O67": [11.22, 2.21, 0.08], "O68": [6.74, 0.67, 0.14], "O69": [10.31, 11.3, 6.67], "O70": [6.99, 4.23, 9.43], "O73": [2.2, 11.49, 3.67], "O74": [10.53, 2.14, 7.67], "O75": [7.6, 9.68, 9.52], "Ta76": [7.69, 8.61, 11.15], "Ta77": [8.3, 4.47, 2.32], "Ta78": [7.24, 2.53, 0.06], "Ta79": [5.64, 6.17, 4.25], "Ta80": [9.93, 9.8, 2.44], "Ta81": [8.62, 1.78, 7.51], "Ta82": [6.65, 10.15, 7.96], "Ta83": [0.26, 2.12, 9.2], "Ta84": [7.57, 7.5, 6.5], "Ta85": [3.33, 3.28, 3.48], "Ta86": [1.43, 10.27, 4.9], "Ta87": [8.36, 5.72, 9.88], "Ta89": [10.11, 0.81, 0.14], "Ta90": [0.84, 0.75, 3.06], "Ta92": [3.17, 2.71, 7.16], "Ta93": [0.81, 5.02, 5.7], "Ta96": [8.86, 1.25, 3.55], "Ta97": [3.65, 10.77, 7.81], "Ta98": [10.19, 9.39, 6.79], "Ta99": [3.45, 2.59, 10.7], "Ta100": [5.24, 10.92, 0.56], "Ta102": [10.99, 6.87, 3.03], "Ta104": [2.14, 11.14, 0.09], "Ge105": [5.4, 0.5, 3.73]}}, {"charge": "−3", "unpaired_electrons": 0, "carriers": "on or beside the defect", "lowest_of_the_charges_tried_at_fermi_levels": "above 3.40 eV", "formation_energy_in_r2scan_ev": 12.45, "correction_included_in_hse06_ev": 0.94, "bonds_of_the_added_Ge": "O at 1.88, O at 1.90, O at 1.97 Å", "unpaired_electrons_tried_in_either_method": [0, 2], "starts": {"HSE06": 1, "r²SCAN": 26}, "largest_force_ev_per_angstrom": 0.014, "relaxed_positions_of_atoms_that_moved_over_0.15_angstrom": {"O1": [7.13, 5.66, 3.14], "O2": [3.81, 0.96, 7.66], "O3": [10.88, 1.25, 3.85], "O4": [6.28, 8.25, 7.63], "O5": [8.82, 11.06, 3.39], "O6": [-0.18, 5.7, 7.25], "O7": [11.27, 5.73, 4.48], "O8": [5.28, 2.86, 10.48], "O9": [7.72, 6.14, 8.11], "O11": [0.59, 4.0, 9.5], "O12": [8.7, 4.17, 0.4], "O13": [8.13, 9.55, 6.68], "O14": [4.8, 4.46, 3.96], "O15": [10.1, 8.31, 3.82], "O16": [6.87, 3.29, 1.73], "O17": [3.24, 3.52, 1.39], "O19": [8.31, 8.69, 2.11], "O20": [2.29, 4.47, 6.84], "O21": [2.25, 10.74, 9.13], "O22": [5.4, 11.23, 2.43], "O23": [1.16, 1.94, 7.46], "O24": [2.44, 10.61, 6.4], "O25": [2.14, 5.04, 4.16], "O26": [3.21, 2.55, 5.28], "O27": [5.11, 10.61, 9.25], "O28": [-0.03, 9.43, 5.99], "O29": [9.0, 3.28, 3.48], "O30": [6.11, 9.26, 0.65], "O31": [3.15, 3.37, 9.05], "O32": [10.95, 0.29, 9.42], "O34": [6.77, 7.71, 4.82], "O35": [10.71, 11.68, 1.69], "O36": [7.06, 1.2, 3.9], "O37": [3.46, 10.05, 0.81], "O38": [1.58, 2.46, 3.23], "O39": [4.1, 0.67, 0.11], "O40": [1.8, 1.45, 10.02], "O41": [7.62, 3.22, 7.18], "O42": [1.64, 0.54, 1.39], "O43": [0.0, 3.38, 5.59], "O44": [5.21, 10.53, 6.73], "O45": [9.2, 1.52, 5.59], "O46": [8.6, 1.84, 9.6], "O47": [9.54, 9.94, 0.42], "O49": [10.98, 8.19, 1.49], "O51": [7.61, 0.23, 7.62], "O52": [9.8, 5.74, 2.14], "O53": [7.13, 6.74, 11.02], "O55": [1.82, 6.9, 5.94], "O56": [1.14, 7.13, 2.92], "O57": [8.78, 1.49, 1.47], "O58": [0.62, 10.02, 0.14], "O59": [6.63, 5.58, 6.01], "O60": [-0.12, 10.49, 3.52], "O61": [10.1, 5.28, 9.34], "O62": [2.52, 8.87, 4.31], "O63": [4.98, 3.38, 7.14], "O64": [4.49, 1.82, 3.06], "O65": [0.88, 0.48, 5.25], "O66": [9.46, 7.56, 6.46], "O67": [11.22, 2.21, 0.06], "O68": [6.74, 0.66, 0.11], "O69": [10.29, 11.3, 6.66], "O70": [7.0, 4.22, 9.43], "O71": [3.49, 8.59, 7.76], "O73": [2.17, 11.47, 3.67], "O74": [10.53, 2.14, 7.65], "O75": [7.61, 9.68, 9.53], "Ta76": [7.67, 8.61, 11.16], "Ta78": [7.25, 2.52, 0.06], "Ta79": [5.63, 6.16, 4.26], "Ta80": [9.91, 9.81, 2.45], "Ta81": [8.62, 1.76, 7.5], "Ta82": [6.62, 10.15, 7.98], "Ta83": [0.26, 2.12, 9.19], "Ta84": [7.57, 7.5, 6.5], "Ta85": [3.39, 3.21, 3.43], "Ta86": [1.41, 10.27, 4.92], "Ta87": [8.36, 5.72, 9.88], "Ta89": [10.11, 0.8, 0.14], "Ta90": [0.83, 0.75, 3.07], "Ta92": [3.16, 2.7, 7.14], "Ta93": [0.83, 5.03, 5.68], "Ta96": [8.81, 1.26, 3.53], "Ta97": [3.65, 10.77, 7.82], "Ta98": [10.16, 9.39, 6.79], "Ta99": [3.46, 2.59, 10.69], "Ta100": [5.24, 10.95, 0.65], "Ta102": [10.99, 6.88, 3.03], "Ta104": [2.14, 11.14, 0.11], "Ge105": [5.28, 0.36, 3.99]}}]}